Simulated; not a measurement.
{"material": "amorphous Ge₆Te₆₀Se₃₄", "family": "selector and phase-change alloys", "design": {"base": "Te", "second": "Se", "second_percent": 34, "third": "Ge", "third_percent": 6, "fourth": null, "fourth_percent": 0}, "nominal_atomic_percent": {"Ge": 6.0, "Se": 34.0, "Te": 60.0}, "method": "One cell of this glass. A learned potential (a NEP) made a melt of about 100 atoms at 1400 K. The DFT code then cooled it on r²SCAN+rVV10's own forces, from 1200 to 300 K at 14 K/ps under 0.3 GPa, at Γ, with large-core PAW datasets, a cutoff of 300 eV, a smearing of 0.15 eV, steps of 10 fs and a loose convergence of the electrons. It then relaxed the atoms and the volume at 0 K, with its usual datasets. One cell's values scatter about the glass's. The load was chosen to bring six trial glasses near their measured densities when a learned potential cooled them. So fast a quench leaves more disorder than a real glass has, and the composition may really crystallise or unmix. The DFT code calculated the cells in r²SCAN+rVV10 at Γ, without spin. A cell counts as relaxed if no force is over 0.15 eV/Å. A learned potential proposes how the ions follow a strain or a field, and directions in which it slides are pinned. That can leave one cell's modulus a fifth too high. The moduli are Voigt's averages, an upper bound. Neighbours are counted within 0.4 Å of the sum of their covalent radii but not across four-membered rings, and their means are over the atoms. The mean bond length averages each kind of bond's median. The formation energy is from the elements' crystals, in the same build and at the same cutoff but on their own k-meshes, with no correction. The electrons' responses are plain r²SCAN's. ε∞ and the Born charges are by perturbation theory, on a shifted 2×2×2 mesh. The spectrum is the DFT code's, of independent electrons on a 2×2×2 mesh, with the empty bands raised by HSE06's shift. Tauc's line is fitted where α is 100,000 to 400,000 per cm. The index is at 1550 nm, from that spectrum alone. The index leaves out the defects' absorption, below the Tauc gap or under 0.25 eV in r²SCAN. From that cut up to the foot of the range of Tauc's fit, or to 0.2 eV above the cut if that is higher, ε₂ is capped by a curve of Tauc's form, (1 − cut/E)², which is scaled to meet the spectrum there, so that ε₂ falls to zero with no step. That shape is a choice. The cut, and the share of ε₂ that the cap keeps, are the whole glass's. A nearly gapless cell's index can be a fifth from the others'. In plain r²SCAN this cell's gap is 0.38 eV at Γ, but 0.01 eV on the spectrum's mesh, so a gap at Γ overstates its band gap.", "check_against_measurements": "None of these values has been checked against measurements.", "atoms_in_the_cell": {"Ge": 6, "Se": 34, "Te": 60}, "density_g_per_cm3": 5.151, "youngs_modulus_gpa": null, "mean_coordination": 2.32, "mean_bond_length_angstrom": 2.646, "formation_energy_ev_per_atom": 0.058, "refractive_index": 3.941, "bulk_modulus_gpa": null, "shear_modulus_gpa": null, "hse06_gap_between_levels_at_gamma_ev": 0.503, "failures": ["It gave no response to a field. Its gap in r²SCAN is under 0.25 eV, at Γ or on a 2×2×2 mesh, which is too narrow for a response to a field."], "structure_relaxed_by_dft": {"cubic_cell_side_angstrom": 15.145, "positions_angstrom": {"Ge": [[7.581, 1.564, 6.134], [9.119, 8.827, 9.001], [15.009, 5.074, 10.431], [10.126, 3.755, 5.303], [3.127, 13.514, 8.029], [7.724, 6.748, 11.479]], "Se": [[14.644, 2.305, 1.662], [0.409, 2.606, 5.286], [13.645, 13.259, 6.734], [10.938, 5.785, 4.556], [9.631, 10.97, 9.989], [1.314, 1.909, 13.595], [9.189, 5.35, 10.27], [4.092, 11.325, 7.776], [1.358, 12.084, 1.45], [8.105, 13.7, 7.788], [12.391, 9.787, 7.901], [6.94, 8.356, 9.881], [2.731, 10.534, 11.34], [2.42, 14.561, 6.023], [11.113, 1.745, 4.301], [3.083, 13.44, 14.197], [8.741, 7.94, 13.298], [9.257, 8.301, 6.661], [2.635, 2.37, 11.698], [4.118, 6.111, 0.264], [4.208, 5.99, 8.998], [7.776, 3.728, 5.177], [14.548, 10.547, 12.073], [1.38, 13.396, 9.633], [7.17, 9.669, 1.441], [13.388, 4.697, 12.097], [9.192, 1.515, 8.053], [14.315, 3.533, 8.791], [14.532, 14.43, 3.444], [11.17, 12.465, 12.922], [10.203, 13.026, 7.052], [4.262, 3.274, 6.47], [14.993, 7.347, 9.604], [11.229, 9.247, 2.326]], "Te": [[10.796, 3.517, 7.796], [10.375, 5.967, 1.434], [1.869, 2.854, 2.449], [3.34, 2.639, 0.009], [13.481, 4.342, 4.994], [13.411, 9.411, 0.712], [9.898, 2.307, 12.278], [4.423, 12.284, 3.35], [9.062, 13.088, 0.968], [4.939, 3.508, 8.939], [4.182, 14.273, 11.525], [8.663, 15.028, 11.816], [0.066, 11.814, 3.554], [9.418, 3.288, 1.392], [5.708, 9.817, 5.047], [11.148, 2.101, 14.735], [11.873, 14.968, 7.714], [13.559, 6.752, 13.703], [13.806, 0.236, 11.527], [5.423, 8.293, 2.739], [0.241, 0.676, 9.318], [13.199, 8.887, 5.655], [7.455, 12.229, 9.946], [2.222, 4.936, 11.553], [4.243, 8.848, 12.496], [11.629, 13.423, 1.742], [2.508, 9.693, 8.94], [3.274, 14.799, 2.959], [3.674, 6.483, 5.172], [5.719, 11.406, 0.219], [6.431, 10.497, 12.813], [10.525, 6.138, 13.801], [7.831, 0.32, 1.843], [1.686, 3.279, 7.407], [14.285, 11.476, 8.399], [0.78, 9.926, 14.199], [9.157, 0.094, 4.335], [1.253, 6.061, 2.27], [11.858, 10.909, 4.113], [13.169, 13.818, 14.531], [12.133, 10.091, 12.604], [10.961, 7.13, 9.797], [0.124, 8.753, 2.724], [5.215, 2.859, 2.48], [7.402, 3.929, 14.06], [5.142, 14.99, 8.887], [5.569, 7.032, 7.116], [1.358, 7.227, 13.542], [4.904, 0.472, 5.791], [0.247, 14.806, 1.104], [4.471, 14.992, 0.339], [15.078, 6.67, 7.1], [6.208, 5.203, 1.236], [6.026, 0.855, 12.556], [6.284, 13.137, 5.221], [8.478, 10.22, 5.219], [5.815, 5.088, 12.095], [11.687, 13.79, 10.538], [1.761, 8.374, 5.84], [13.849, 5.243, 2.356]]}}, "notes_on_the_results": {"why_null": "Values of youngs_modulus_gpa, bulk_modulus_gpa and shear_modulus_gpa that aren't known to be sound are left out."}, "run_times": ["melt and quench on a learned NEP in LAMMPS, and an anneal on PET-MAD-S 1.6, of which only 4 hot melts are used here, 6 runs (100 atoms): 619 to 651 s each on 4 vCPUs (Intel Xeon).", "r²SCAN+rVV10 dynamics in the DFT code, for one of a quench's four stages, 16 runs (100 atoms): 173 to 303 s each on one H100.", "r²SCAN+rVV10 relaxation, 4 runs (100 atoms): 207 to 440 s each on 8 vCPUs (AMD EPYC, Intel Xeon).", "r²SCAN optical spectrum and HSE06 levels in the DFT code, 4 runs (100 atoms): 155 to 538 s each on 16 vCPUs (AMD EPYC, Intel Xeon).", "r²SCAN+rVV10 elastic constants in the DFT code, with the ions' moves proposed by the learned potential PET-MAD-S 1.6, 4 runs (100 atoms): 291 to 492 s each on 16 vCPUs (AMD EPYC, Intel Xeon).", "r²SCAN response to a field in the DFT code, 3 runs (100 atoms): 35 to 41 s each on one H100.", "r²SCAN+rVV10 force constants in the DFT code, along moves proposed by the learned potential PET-MAD-S 1.6, 3 runs (100 atoms): 178 to 332 s each on 16 vCPUs (AMD EPYC, Intel Xeon)."]}